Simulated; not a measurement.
{"formula": "V3Cu2N", "space_group": "P4_132", "property": "optical response and colour of a metal", "method": {"name": "r²SCAN", "program": "dft", "known_error": "In our tests on 21 metals, its reflectance near 633 nm missed the measured one by 4 percentage points in the median, but by 19 to 28 in copper, TiN and AuAl₂, and in an earlier test by 38 in VN."}, "notes": ["The spectrum is that of independent particles, without local fields or spin–orbit coupling. The free electrons' damping isn't calculated, but taken as 0.1 eV. The transitions between bands are smeared by 0.1 eV, and their lifetimes, which would smooth peaks and dips, are left out.", "A reflectance is a flat surface's at normal incidence, and the colour is that of its mirror reflection in daylight. They and ε are means over polarisations. The film is free-standing and has that mean ε, and the sunlight is AM1.5G. The sphere is far smaller than the wavelength, and a value for a range is a mean over photon energy.", "r²SCAN puts the filled d bands of Cu too high, so any transitions from them begin too low, in a true metal by some tenths of an eV.", "The lowest plasmon is taken as the first energy at which ε₁ rises through zero with an ε₂ under 2, or under 5 if that zero is sharp. The strongest peak of energy loss can lie far higher. Over 8 eV ε₁ often grazes zero, so the plasmon can be many eV wide, and another zero could have counted. Its energy hasn't been tested against measurement."], "values": {"unscreened_plasma_energy_of_free_electrons_eV": 2.29, "lowest_plasmon_eV": 14.21, "interband_onset_eV": null, "reflectance_percent": {"450 nm": 55, "550 nm": 59, "633 nm": 61, "650 nm": 60}, "permittivity_at_633_nm": {"ε1": -1.3, "ε2": 30}, "interband_ε2": {"0.5 eV": 72, "0.75 eV": 50, "1 eV": 40, "1.25 eV": 37, "1.5 eV": 31, "2 eV": 30, "3 eV": 14, "5 eV": 9.7}, "plasmonic_quality_−ε1/ε2_at_633_nm": 0.04, "colour_CIELAB": {"L*": 82, "a*": 1, "b*": 4, "C*": 4}, "sunlight_absorbed_by_an_opaque_piece_percent": 40, "daylight_through_a_10_nm_film_percent": 18, "absorption_of_a_small_sphere_in_water_um2_per_um3": {"400 to 700 nm": 14, "700 to 1350 nm": 4.1}, "mean_interband_ε2_from_800_to_2500_nm": 44}, "structure": {"cell": {"a": 6.433}, "sites": [["V", "12d", 0.125, 0.2102, 0.4602], ["Cu", "8c", 0.0722, 0.0722, 0.0722], ["N", "4a", 0.375, 0.375, 0.375]], "relaxed_in": "r²SCAN", "starting_structure": "a calculated one from the Alexandria database"}, "ground_state": {"method": "r²SCAN", "program": "dft", "energy_above_hull_meV_per_atom": 39, "magnetic_order": "none"}, "notes_on_the_results": {"notes": ["The mean ε₁ first rises through zero at 0.91 eV, but with an ε₂ of 41 that is too damped to count as a plasmon. The lowest zero that is sharp, or has little loss, is the plasmon at 14.21 eV.", "The mean ε₂ of the transitions between bands is already over 1 at 0.3 eV, the lowest energy that is looked at, so no onset is given. A clear window, in which it stays under 1 just above the plasmon, is looked for only where the plasmon lies under 5 eV.", "The absorption of a small sphere of it in water has no strong, clear peak between 0.5 and 5 eV, but rises to 55 μm² per μm³ by 5 eV. The sphere's plasmon needs ε₁ near −3.5 and a small ε₂."]}, "run_times": {"this_property": ["r²SCAN single point with independent-particle optics (24 atoms, 256 k-points, 316 bands, k·p interpolation between the k-points): 4.8 min on 4 vCPUs (Intel Xeon)."]}}